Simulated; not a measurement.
{"material": "amorphous C₃₂Si₂₉N₂₆H₁₃ at 2.337 g/cm³", "nominal_atomic_percent": {"C": 32.0, "H": 13.0, "N": 26.0, "Si": 29.0}, "how_its_cells_were_made": "Learned potentials (NEPs) cooled 6 melts of about 108 atoms (starting temperature 3900 to 4000 K) at 8.5 to 140 K/ps, at the stated density. Of several coolings of each, the amorphous one of lowest energy was annealed by the learned potential PET-MAD. The amorphous ones were 6 from NEP89. VASP, in r²SCAN+rVV10 without spin, then relaxed each glass's atoms at 0 K. Springs hindered gas molecules from forming while it was hot. The density is an input. So fast a quench leaves far more dangling bonds than a real film has, and the composition may really crystallise or unmix.", "cell": "Number 2 of 6. One cell's values scatter about the glass's.", "atoms_in_the_cell": {"C": 34, "H": 14, "N": 28, "Si": 31}, "structure": {"method": "A learned potential's quench, last relaxed in r²SCAN+rVV10 by our DFT code.", "cubic_cell_side_angstrom": 10.619, "positions_angstrom": {"C": [[9.27, 1.43, 1.74], [1.65, 0.1, 2.12], [8.48, 9.25, 3.9], [4.39, 9.1, 0.49], [10.62, 3.53, 1.03], [0.37, 3.22, 3.34], [2.1, 9.4, 0.09], [8.47, 8.64, 5.26], [7.43, 8.14, 9.36], [3.87, 10.03, 7.77], [3.8, 1.84, 7.65], [9.73, 4.98, 8.88], [9.63, 9.8, 3.45], [5.74, 4.24, 5.3], [3.11, 8.52, 10.57], [8.62, 4.31, 9.34], [4.5, 1.13, 0.06], [0.52, 7.2, 3.98], [7.94, 9.37, 9.96], [5.26, 5.44, 4.85], [3.82, 2.91, 6.81], [7.22, 8.75, 6.1], [7.63, 5.21, 1.49], [10.2, 6.76, 3.28], [9.54, 2.7, 0.95], [6.31, 7.88, 8.68], [2.49, 10.41, 1.07], [4.03, 10.51, 0.99], [7.31, 10.57, 10.12], [5.86, 8.72, 5.95], [0.91, 3.64, 2.15], [4.87, 3.05, 5.69], [4.72, 0.68, 7.73], [6.36, 5.52, 1.92]], "H": [[5.19, 4.09, 8.28], [7.99, 7.26, 9.67], [5.4, 0.66, 6.87], [2.93, 1.74, 8.3], [7.57, 8.81, 7.12], [4.75, 8.46, 1.31], [5.19, 9.08, 10.37], [1.09, 9.23, 10.37], [5.54, 2.19, 5.81], [3.27, 9.97, 8.68], [0.06, 4.31, 0.27], [7.71, 1.53, 8.18], [3.61, 1.52, 10.19], [3.17, 10.01, 6.93]], "N": [[0.7, 3.52, 6.44], [10.07, 7.01, 0.48], [9.72, 9.06, 6.0], [10.16, 7.91, 8.71], [6.91, 2.12, 8.44], [1.5, 7.86, 6.74], [6.76, 2.56, 0.85], [10.32, 1.3, 4.86], [5.92, 7.94, 3.32], [4.12, 7.11, 7.74], [4.57, 6.07, 10.12], [4.1, 10.07, 3.86], [5.99, 4.72, 8.23], [3.99, 3.81, 1.14], [3.1, 4.36, 3.78], [1.56, 9.77, 4.87], [8.01, 2.91, 3.94], [2.49, 1.76, 4.58], [8.34, 3.96, 6.61], [8.14, 8.03, 1.62], [3.35, 7.48, 4.59], [9.85, 6.32, 6.34], [1.8, 6.27, 9.17], [2.63, 5.5, 6.34], [6.58, 10.52, 2.21], [4.72, 1.95, 2.86], [3.01, 6.04, 1.45], [7.83, 5.76, 4.39]], "Si": [[8.99, 6.79, 4.97], [5.86, 0.93, 9.27], [10.35, 10.45, 1.86], [5.04, 2.5, 1.23], [9.01, 6.54, 1.76], [7.41, 3.73, 8.07], [7.17, 8.95, 2.68], [7.59, 4.06, 5.02], [5.38, 6.28, 8.65], [5.01, 8.59, 7.58], [4.68, 5.36, 1.02], [2.97, 6.7, 10.43], [9.4, 2.18, 3.5], [3.5, 5.74, 4.85], [9.34, 8.7, 0.46], [10.51, 10.22, 4.95], [9.85, 4.7, 6.99], [1.81, 8.1, 5.07], [2.47, 0.17, 3.84], [7.53, 0.96, 1.13], [10.42, 7.87, 7.09], [4.93, 0.25, 2.59], [2.62, 4.47, 2.1], [0.01, 6.52, 9.52], [6.35, 6.28, 3.63], [3.84, 2.76, 4.11], [2.48, 6.74, 7.59], [8.04, 3.72, 0.43], [4.75, 8.56, 4.44], [2.3, 3.94, 6.71], [0.92, 2.5, 4.91]]}}, "density": {"method": "It's an input.", "g_per_cm3": 2.34}, "pressure": {"method": "The static pressure at that density, in r²SCAN+rVV10 by our DFT code.", "known_error": "It was within 1.5 GPa of VASP's in 19 films. It depends on the quench, and isn't a prediction of a deposited film's stress.", "gpa": -0.9}, "thermal_conductivity": {"method": "Calculated by the harmonic theory of Allen and Feldman, in r²SCAN+rVV10 without spin, by our plane-wave PAW DFT code. That relaxed the cell's atoms again at its volume, to 0.003 eV/Å, and found its force constants by perturbation theory, at 500 eV and the k-point (¼, ¼, ¼). They were interpolated to 4×4×4 wavevectors, with the long-ranged forces of the Born charges. A mode's diffusivity sums its couplings to the others by the heat flux, and we gave that sum's delta function a Gaussian's standard deviation of 1.9 meV, which is four spacings of the lower half of the modes. The modes have Bose–Einstein statistics, and the structure is frozen at every temperature. Anharmonicity, the long free paths of sound waves, any electrons' heat and a film's interfaces are left out.", "known_error": "It failed its check, and can read far too low. For 17 films of silicon nitride, silicon and carbon at room temperature, it gave a median 0.7 of the measured value, and 0.4 to 1.0 for eight in ten. It told them apart no better than one constant does. Hydrogenated silicon came out at a third of the measured value, and a bulk diamond-like carbon at under a tenth. Three carbon films read 0.8 to 1.5 at room temperature, and 0.4 to 0.9 at 100 K.", "cautions": ["Some of these results are doubtful; see the notes after them."], "at_300_k_w_per_m_k": 1.1, "along_x_y_and_z_at_300_k_w_per_m_k": [1.24, 1.14, 0.93], "by_temperature_w_per_m_k": {"100 K": 0.425, "150 K": 0.676, "200 K": 0.866, "250 K": 1.0, "300 K": 1.1, "400 K": 1.23, "500 K": 1.3, "600 K": 1.35}, "notes_on_the_results": {"cautions": ["In this cell, halving or doubling the Gaussian changes the value at 100 K by 15%."]}}, "dielectric_response": {"method": "Perturbation theory in r²SCAN+rVV10 by our DFT code, on a shifted 2×2×2 mesh, with the ions' part from the harmonic modes at Γ. One soft mode can dominate that part in a cell.", "known_error": "These weren't checked against measurements, and defect levels in a quenched cell's gap can inflate them. In 16 cells the electronic constant was a median 7% above that of a method in VASP, and the static one 11%.", "electronic_dielectric_constant": 4.8, "static_dielectric_constant": 7.31, "mean_born_charges_e": {"C": -0.71, "H": 0.08, "N": -2.52, "Si": 3.02}}, "run_times": ["r²SCAN+rVV10 relaxation, perturbation theory with a field and Allen–Feldman sums in our DFT code (107 atoms): 586 s on 16 vCPUs (AMD EPYC)."]}